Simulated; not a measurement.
{"formula": "Ba2ZrSe4", "space_group": "I4/mmm", "property": "point defect", "of": {"defect": "Se vacancy", "site": ["Se", "4e", 0, 0, 0.1652]}, "method": {"name": "r²SCAN+rVV10 supercell at one k-point, searched from several starting structures in PBEsol, corrected for its size, and set against HSE06's band edges", "program": "VASP 6.6.1, with our DFT code for the band edges and the permittivity, and pydefect 0.10.1 for the correction", "known_error": "Seven anion vacancies' levels were 0.6 eV from measured ones on average; formation energies were 0.5 eV off for Schottky and Frenkel pairs, nearly all in halides, and a like calculation of neutral oxygen vacancies was 0.8 eV off."}, "caution": "Some of these results are doubtful; see the notes after them.", "values": {"stable_charges": null, "transition_levels": null, "formation_energy_with_fermi_level_at_valence_band_top_eV": null, "formation_energy_with_fermi_level_in_mid_gap_eV": null}, "structure": {"cell": {"a": 5.169, "c": 16.373}, "sites": [["Ba", "4e", 0, 0, 0.359], ["Zr", "2a", 0, 0, 0], ["Se", "4c", 0, 0.5, 0], ["Se", "4e", 0, 0, 0.1652]], "relaxed_in": "r²SCAN+rVV10", "starting_structure": "a calculated one, made by putting other elements into a structure from the Materials Project or the Crystallography Open Database and relaxing it with the learned potential PET-OMat"}, "ground_state": {"method": "r²SCAN+rVV10", "program": "our DFT code", "energy_above_hull_meV_per_atom": 47, "magnetic_order": "none"}, "notes_on_the_results": {"notes": ["Charges from +2 to 0 were calculated, in a supercell of 56 atoms whose images lie 10.3 Å apart. There, at one mean-value k-point, away from Γ, VASP relaxed eight defect structures with PBEsol, and then, with r²SCAN+rVV10, the best at each charge that the defect held. A relaxation stops, often at its first step in the second functional, once it is predicted to gain under 4 meV more in the first or 8 meV in the second, and that gain is counted. One that runs out of steps may have up to 50 meV left. The size correction (after Kumagai and Oba) uses a static permittivity of 19 to 67 by axis. Of two sites it is on the one that is lowest at a charge of +2, by 0.74 eV in PBEsol. Its other charges were started only there, and on another site its levels may differ.", "The band edges are HSE06's, by our DFT code, 0.9 eV apart. Aligned by the mean electrostatic potential, HSE06's valence-band top lies 0.26 eV below r²SCAN+rVV10's, and its conduction-band bottom 0.10 eV above r²SCAN+rVV10's, whose gap is 0.54 eV with the supercell's settings. Unless it is said below, a deep level stays put while those edges move, so its depth changes by that edge's shift.", "The defect's levels aren't settled, since the perfect crystal itself gains by the distortion that the defect sets off.", "What follows is what came out all the same, and none of it is settled. Started from the distortion around one of the defect's states, the perfect supercell falls by 0.29 eV in PBEsol, and each state's energy may hold a gain of that kind. As the Fermi level rises through the gap, the defect's charge goes from +2 to +1, then 0. (+2/+1) is shallow: no deeper state of its electron was found, and a hydrogen-like model with a calculated band mass of 0.25 free-electron masses binds it by under 0.01 eV. (+1/0) is shallow: no deeper state of its electron was found, and a hydrogen-like model with a calculated band mass of 0.25 free-electron masses binds it by under 0.01 eV.", "At a charge of +2, its nearest Zr (at first 2.71 Å away) moves about 0.35 Å outwards, and its nearest Ba (at first 3.17 Å away) moves about 0.1 Å outwards.", "Formation energy, not settled: −1.13 eV with the Fermi level in mid-gap (−2.03 eV at the valence-band top and −0.24 eV at the conduction-band bottom), under the conditions of growth that favour the defect most, with a chemical potential, counted from the element at 0 K, of −1.78 eV for Se, in equilibrium with solid Ba₄ZrSe₆ (structure by analogy), solid BaZrSe₃ from the Materials Project and solid ZrSe from the Materials Project. Under the conditions that favour it least, it costs 1.67 eV more. Where the energy is below zero, the defect would form until it had moved the Fermi level. These energies put the crystal 47 meV per atom above its competing phases of other formulas, so it is taken as level with them, which narrows the chemical potentials' range or fixes them.", "No run was made at a negative charge, since the search stops where PBEsol shows no level of the defect's own for more electrons, so such a state isn't ruled out.", "The remaining notes are on the crystal's structure and ground state.", "At its size, the gap in r²SCAN+rVV10 is typically 20 to 40% too narrow, by our tests, and can be under half the real one."]}, "run_times": {"this_property": ["Our DFT code, r²SCAN single point, 2 runs (7 atoms): 11 s (75 k-points) and 12 s (200 k-points) on 4 vCPUs (AMD EPYC).", "Our DFT code, r²SCAN single point with band energies, 4 runs (7 atoms, 100 k-points): from 8 s (bands at 14 k-points) to 15 s (bands at 61 k-points) on 4 vCPUs (AMD EPYC), summing to 41 s.", "Our DFT code, HSE06 single point with band energies (7 atoms, 64 k-points, bands at 2 k-points): 57 s on 16 vCPUs (Intel Xeon).", "Our DFT code, r²SCAN single point with band energies (7 atoms, 147 k-points, bands at 4 k-points): 6 s on 4 vCPUs (Intel Xeon).", "Our DFT code, r²SCAN DFPT Γ-point phonons, permittivity and Born charges with their ground state (7 atoms, 200 k-points, 600-point k-mesh for the density and further k-points of its own for the field's response): 2.4 min on 16 vCPUs (Intel Xeon).", "Our DFT code, r²SCAN DFPT Γ-point phonons with their ground state (7 atoms, 800 k-points): 2.4 min on 16 vCPUs (Intel Xeon).", "pydefect, finite-size charge corrections, 8 runs: 2 to 3 s each on 4 vCPUs, summing to 18 s.", "Its runs, timed or not, include those on the perfect crystal, and any on an element, but not those behind its hull of competing phases."]}}